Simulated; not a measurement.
{"formula": "ScTi2GaC", "space_group": "P4/mmm", "property": "orbital make-up of the electronic states", "method": {"name": "r²SCAN, with Löwdin's projections of the states", "program": "our DFT code", "known_error": "In our tests on 61 crystals, our DFT code and VASP agreed within 0.05 eV on a centre and 1 point on a share nine times in ten, but another choice of orbitals often changes a share by 10 to 60% of itself, and typically moves a centre by 0.1 eV, or by 0.3 for an early metal's d and 0.7 for a metal's p."}, "notes": ["Our DFT code projects the states on free atoms' orbitals, made orthogonal by Löwdin's method, and our own script averages over energy, so counts and shares are approximate.", "A shell's centre is the mean energy of the middle 80% of its filled states, over all its element's atoms, and its marks are the means around their 10% and 90% points. Its count includes its share of the bonds, so a formally empty shell has one too.", "Energies are from the Fermi level, and states are counted down to −17 eV. A shell may have gaps between its marks, so its centre is a mean and needn't be a level. Weight in a distant band can pull a mark far out, and the centre too.", "Densities of states are of both spins, and are converged to about 5%, except beside narrow peaks and in dips. Those at the Fermi level are averaged over about 0.1 eV, so beside a steep edge they take in its tail.", "The rest of the states lies in shells that aren't named, such as most elements' outer s, or in no orbital, as between the atoms. Most metals' empty p shells aren't projected on, so their neighbours' counts and shares take in part of that weight.", "The d shell of Sc is wide enough to take in part of the neighbours' states, so its weight in the filled states and at the Fermi level can be too high."], "structure": {"cell": {"a": 4.181, "c": 4.386}, "sites": [["Sc", "1a", 0, 0, 0], ["Ti", "2e", 0, 0.5, 0.5], ["Ga", "1c", 0.5, 0.5, 0], ["C", "1b", 0, 0, 0.5]], "relaxed_in": "r²SCAN", "starting_structure": "a calculated one from the Alexandria database"}, "values": {"filled_shells": {"Sc 3d": {"electrons_per_atom": 1.9, "centre_eV": -2.45, "lower_mark_eV": null, "upper_mark_eV": -0.4}, "Ti 3d": {"electrons_per_atom": 2.8, "centre_eV": -2.08, "lower_mark_eV": -5.7, "upper_mark_eV": -0.3}, "Ga 4s": {"electrons_per_atom": 1.2, "centre_eV": -6.8, "lower_mark_eV": -7.4, "upper_mark_eV": -4.9}, "Ga 4p": {"electrons_per_atom": 2.7, "centre_eV": -2.21, "lower_mark_eV": -4.4, "upper_mark_eV": -1.4}, "C 2p": {"electrons_per_atom": 3.4, "centre_eV": -3.51, "lower_mark_eV": -4.9, "upper_mark_eV": -2.2}}, "states_at_the_fermi_level_per_eV_per_atom": 0.56, "mean_states_per_eV_per_atom_in_ranges_from_the_fermi_level": {"−1.5 to 0 eV": 0.47, "−0.3 to 0 eV": 0.54, "0 to 0.3 eV": 0.61, "0 to 1.5 eV": 0.9}, "shares_at_the_fermi_level_percent": {"Ti 3d": 78, "Sc 3d": 17, "C 2p": 2, "the rest": 4}, "states_at_the_fermi_level_per_eV_per_atom_of_its_element": {"Sc 3d": 0.46, "Ti 3d": 1.09, "Ga 4s": 0.002, "Ga 4p": 0.014, "C 2p": 0.045}}, "ground_state": {"method": "r²SCAN", "program": "our DFT code", "energy_above_hull_meV_per_atom": 72, "magnetic_order": "none"}, "notes_on_the_results": {"notes": ["Part of Sc 3d lies far down, among the s bands, which pull its lower mark down to −7.0 eV, so that isn't given as a value.", "Within 1.5 eV of the Fermi level the density of states, per eV and atom and averaged over about 0.1 eV, is highest (1.37) at +1.15 eV. Within 1.5 eV of the Fermi level it is lowest (0.14) at −1.05 eV."]}, "run_times": {"this_property": ["Our DFT code, r²SCAN single point with density of states (5 atoms, 648 k-points, 3,840-point k-mesh for the density of states): 20 s on 4 vCPUs (AMD EPYC)."]}}